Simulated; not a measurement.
{"formula": "LaPt2", "space_group": "Fd-3m", "property": "relaxed structure and ground state", "method": {"name": "PBEsol", "program": "VASP 6.6.1", "in_general": "The crystal is relaxed with density functional theory in VASP, a plane-wave PAW code, using PBEsol, a GGA functional, with spin. DFT starts from a learned potential's guess (PET-MAD or PET-OMat) where that lies near the starting structure, and from the starting structure too where the guess goes far. A few collinear magnetic orders are tried wherever a moment survives, and the relaxation keeps the starting symmetry unless such an order lowers it. All this is at 0 K, for perfectly ordered crystals, without zero-point energy, spin–orbit coupling, a Hubbard U or long-range dispersion forces. VASP gives the energies, forces and stresses, and our own optimiser moves the atoms and the cell, with the stress corrected for the finite cutoff."}, "values": {"volume_Å3_per_atom": 19.35, "density_g_per_cm3": 15.13, "formation_energy_eV_per_atom": -1.076, "band_gap_eV": 0.0, "magnetic_order": "none"}, "structure": {"origin_choice": 2, "cell": {"a": 7.744}, "sites": [["La", "8a", 0.125, 0.125, 0.125], ["Pt", "16d", 0.5, 0.5, 0.5]], "relaxed_in": "PBEsol", "starting_structure": "a measured one from the Crystallography Open Database", "before_relaxation": {"space_group": "Fd-3m", "origin_choice": 2, "cell": {"a": 7.781}, "sites": [["La", "8a", 0.125, 0.125, 0.125], ["Pt", "16d", 0.5, 0.5, 0.5]]}}, "measured": ["Measured at an unlisted temperature: a = 7.781 Å (Erdmann and Keller, Journal of Solid State Chemistry 7, 40, 1973; COD 1523578). The relaxed volume is 1.4% smaller."], "notes_on_the_results": {"notes": ["Relaxed LaPt₂: space group Fd-3m, 6 atoms in the primitive cell, 19.35 Å³ per atom, 15.13 g/cm³", "Neighbours: La has 12 Pt at 3.21 Å and 4 La at 3.35 Å. Pt has 6 Pt at 2.74 Å and 6 La at 3.21 Å [icosahedron].", "Formation energy: −1.076 eV per atom, from double hcp La (space group P6_3/mmc) and fcc Pt (space group Fm-3m).", "Magnetism: no moments. No lower state came from starting with parallel spins.", "Band gap (PBEsol): none, so it is a metal. The density of states at the Fermi level, averaged over about 0.1 eV, is 0.32 per eV per atom."]}, "run_times": {"this_calculation": ["VASP, PBEsol single point, 4 runs (6 atoms): from 19 s (6×6×6 k-mesh, light settings) to 51 s (6×6×6 k-mesh, spin-polarised, light settings) on 16 vCPUs (AMD EPYC), summing to 2.3 min.", "The learned potential PET-OMat, finite-difference Hessian to precondition DFT's relaxation (6 atoms): 8 s on 4 vCPUs (AMD EPYC).", "VASP, PBEsol relaxation (6 atoms, 6×6×6 k-mesh, 4 steps): 94 s on 16 vCPUs (Intel Xeon).", "VASP, PBEsol single point with band energies (6 atoms, 7×7×7 k-mesh, bands at 45 k-points): 38 s on 16 vCPUs (AMD EPYC).", "Together these used 72 vCPU-minutes."]}}